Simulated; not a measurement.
{"formula": "LaTiGe", "space_group": "P4/nmm", "property": "electron–phonon coupling and superconductivity", "method": {"name": "An attempt at harmonic phonons and their coupling to the electrons by linear response in r²SCAN, without spin–orbit coupling, and then at the isotropic Eliashberg equations, with an assumed μ* of 0.13, the conventional value (arXiv:cond-mat/9604124), which we take at the phonons' root mean square energy", "program": "dft", "known_error": "In our tests, several metals that have been made had an imaginary phonon in PBEsol, and of the 48 that didn't, three had one in r²SCAN."}, "notes": ["Spin fluctuations are left out, and if they are strong here they would lower the transition, or remove it.", "The remaining notes are on the crystal's structure and ground state.", "r²SCAN can give a metal moments that are too large, or that the real one lacks, and can choose the wrong order."], "caution": "The crystal's structure or ground state is in some doubt; see the notes after the results.", "structure": {"origin_choice": 2, "cell": {"a": 4.154, "c": 8.293}, "sites": [["La", "2c", 0.25, 0.25, 0.3486], ["Ti", "2a", 0.75, 0.25, 0], ["Ge", "2c", 0.25, 0.25, 0.7882]], "relaxed_in": "r²SCAN", "starting_structure": "a calculated one from the Materials Project"}, "values": {"electron_phonon_coupling_lambda": null, "superconducting_temperature_K": null}, "ground_state": {"method": "r²SCAN", "program": "dft", "energy_above_hull_meV_per_atom": 6, "magnetic_order": "antiferromagnetic"}, "notes_on_the_results": {"notes": ["No value is given. The ground state has moments, which a run in PBEsol didn't keep, and this calculation is of the crystal without them.", "Its phonons are real at the calculated wavevectors but come out imaginary between them, as they do in a crystal that is nearly unstable, or on a mesh that is too coarse. One such is 0.4i meV, which may be a real instability or the interpolation's fault. There were 3 runs, in which the phonons' mesh, the k-points and the Fermi surface's mesh stood for supercells of the following widths. At 12, 35 and 116 Å, some phonons came out imaginary between the calculated wavevectors, and λ was 0.69. At 15, 45 and 119 Å, some phonons came out imaginary between the calculated wavevectors, and λ was 0.82. At 17, 33 and 117 Å, some phonons came out imaginary between the calculated wavevectors. No larger mesh was tried, by our limits on a calculation's memory and time. The last run that gave numbers is the one at 15, 45 and 119 Å. The run for the linear response has 2.7 times as many states at the Fermi level as the ground state's, so its coupling could be that of another state. Relaxed again, its volume is 2.3% smaller and its cell's proportions change by 4%. The run's numbers follow all the same. They may be far off.", "The DFT code relaxed the crystal again in r²SCAN, where its volume is 2.3% smaller and its cell's proportions change by 4%. Linear response gave its harmonic phonons and their coupling to the electrons, on a mesh that stands for a supercell 15 Å wide. The electrons' smearing of 0.4 eV, with which the phonons were calculated, can hide a weak charge-density wave. For the sums over the Fermi surface, the phonons and their coupling were interpolated onto a much denser mesh.", "Coupling: λ = 0.82, with 1.37 states per eV per atom at r²SCAN's Fermi level. The density of states is averaged over much less than 0.1 eV, and a mean over that range differs from it. The phonons that couple have a logarithmic mean of 8.1 meV and a root mean square of 14.6 meV, so λ⟨ω²⟩ = 174 meV². That product goes inversely as the mass of the atoms that move, so it weighs light atoms most, and compares the strength of scattering only between crystals of like masses. The highest phonon is 32.4 meV.", "Phonons under 9.8 meV give half of λ. By wavevector, the 31% of the zone that couples most strongly gives half. The three lowest of the 18 branches give 51%. By the atoms that move, La gives 0.35, Ti gives 0.21 and Ge gives 0.25.", "Transition: the isotropic Eliashberg equations give 3.5 K with an assumed repulsion of μ* = 0.13 at the phonons' root mean square energy, 4.6 K with 0.10 and 2.5 K with 0.16. McMillan's formula gives 3.7 K, and Allen and Dynes's 3.9 K.", "The anisotropic equations, which let the gap vary over the Fermi surface as it can in a clean crystal, and follow the density of states away from the Fermi level, give 4.0 K. At a quarter of that temperature, the middle 90% of the states at the Fermi level have gaps of 0.50 to 0.80 meV, a spread of 50% of their mean.", "The coupling makes the electrons 1 + λ = 1.82 times as heavy, and with that their heat capacity over the temperature is γ = 17.61 mJ/(mol K²) per formula unit. The bands alone give a plasma energy of E = 2.7 eV and a Fermi speed of v = 0.22 × 10⁶ m/s, in the mean over directions. Without defects, the London penetration depth is then ħc√(1 + λ)/E = 98 nm. Mitrović's fit gives a superconducting gap of Δ = 0.553 meV for the isotropic transition, and so a coherence length of ħv/(πΔ(1 + λ)) = 45.6 nm.", "With an eighth of the points on the mesh for the Fermi surface, λ comes out within 1%, and the transition within 0.1 K. The density of states on the mesh for the Fermi surface is 4% above the converged one, so λ is probably about as much too high. The figure that is given for the states at the Fermi level is the converged one, and not the mesh's. These numbers are from the run at 15, 45 and 119 Å. The usual correction of the interpolated phonons, from a finer mesh of k-points, couldn't be had, so they are interpolated plainly, which can put λ a fifth or more off.", "The remaining notes are on the crystal's structure and ground state.", "In its magnetic order, a distortion shifts atoms by up to 0.04 Å, which is averaged out in the structure that is given."]}, "run_times": {"this_property": ["r²SCAN single point, 2 runs (6 atoms): 4 s (64 k-points) and 10 s (600 k-points) on 4 vCPUs (AMD EPYC).", "r²SCAN relaxation (6 atoms, 294 k-points, 5 steps): 14 s on 4 vCPUs (AMD EPYC).", "r²SCAN DFPT electron–phonon coupling with its ground state, Boltzmann resistivity and Eliashberg equations (6 atoms, 216 k-points, 8-point q-mesh, 8,000-point fine k- and q-mesh): 24 min on 16 vCPUs (AMD EPYC).", "r²SCAN DFPT electron–phonon coupling with its ground state, Boltzmann resistivity and Eliashberg equations (6 atoms, 486 k-points, 18-point q-mesh, 9,216-point fine k- and q-mesh): 19 min on 60 vCPUs (Intel Xeon).", "r²SCAN DFPT electron–phonon coupling with its ground state, Boltzmann resistivity and Eliashberg equations, completed despite an imaginary phonon (6 atoms, 256 k-points, 32-point q-mesh, 10,976-point fine k- and q-mesh): 14 min on 60 vCPUs (Intel Xeon).", "Together these used 39 vCPU-hours."]}}